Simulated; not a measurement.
{"formula": "K2CuF4", "space_group": "I4/mmm", "property": "magnetic ground state among collinear orders", "method": {"name": "r²SCAN", "program": "dft", "known_error": "On oxides and halides that come out as metals without a U in our tests, it told rightly whether a magnet has a net moment or is an antiferromagnet in 25 of 44, and gave moments to 32 of 38 that have no magnetic order. Its competing phases and elements may have used one too. Put on one zero, their energies agreed within 0.13 meV per atom in nine of ten, but about one magnetic run in fifty ended in another state."}, "notes": ["The moments are spins alone, and a site's is that within a sphere whose radius is about 0.4 of its atom's shortest bond.", "A label such as F1 counts that element's sites, in the structure's order.", "A measured crystal that otherwise matches it is reported with a distortion to a lower symmetry, which the calculated one lacks.", "A real form can lie above another if it is made at high pressure or temperature. DFT can also misrank two forms, as r²SCAN puts rutile above anatase, and hcp Co above bcc.", "Without a U, r²SCAN can turn an insulating oxide or halide with moments into a metal.", "r²SCAN can give a metal moments that are too large, or that the real one lacks, and can choose the wrong order."], "caution": "Some of these results are doubtful; see the notes after them.", "structure": {"cell": {"a": 4.106, "c": 12.661}, "sites": [["K", "4e", 0, 0, 0.3587], ["Cu", "2a", 0, 0, 0], ["F", "4c", 0, 0.5, 0], ["F", "4e", 0, 0, 0.152]], "relaxed_in": "r²SCAN", "starting_structure": "a calculated one from the Materials Project"}, "values": {"magnetic_order": "ferromagnetic", "kind_of_order_is_decided_in_this_method": false, "net_moment_μB_per_formula_unit": 1.0, "magnetisation_T": 0.11, "site_moments_μB": {"Cu": 0.77, "F1": 0.06, "F2": 0.06}, "spin_polarisation_at_fermi_level_percent": -100, "whole_band_gap_of_the_insulating_spin_eV": 4.05, "list_of_orders": [{"order": "spins opposed in none of the Cu–Cu pairs at 4.11 Å and all at 6.96 Å", "energy_meV_per_magnetic_atom": 0.0}, {"order": "spins opposed in none of the Cu–Cu pairs at 4.11 Å and half at 6.96 Å", "energy_meV_per_magnetic_atom": 0.0}, {"order": "parallel spins", "energy_meV_per_magnetic_atom": 0}, {"order": "spins opposed in half of the Cu–Cu pairs at 4.11 Å and half at 6.96 Å", "energy_meV_per_magnetic_atom": 12.8}, {"order": "spins opposed in all of the Cu–Cu pairs at 4.11 Å and half at 6.96 Å", "energy_meV_per_magnetic_atom": 20}]}, "measured": ["The measured magnetic order is ferromagnetic, at low temperature, for the crystal whose published structure has space group Cmce (quoted by McLain et al., arXiv:cond-mat/0509194, 2005).", "A real order can be non-collinear, or repeat over a longer distance than any of the few arrangements that are calculated."], "ground_state": {"method": "r²SCAN", "program": "dft", "energy_above_hull_meV_per_atom": 16}, "notes_on_the_results": {"notes": ["By their coarse meshes of k-points, the list's energies can be several meV off.", "The polarisation is averaged over about 0.1 eV, and is negative since it favours the minority spin.", "The crystal lies 16 meV per atom above another structure of this formula, a measured one (COD 1535261) in space group Cmce.", "The magnetic order is undecided, since the lowest states are too close to rank with confidence. One of them has opposed spins and no net moment, and the values are for another. The pairs that F bridges at over 140° are Cu–F–Cu at 4.11 Å (180°).", "This is the lowest state found from seven collinear starts. The list's distances and energies, per Cu, are from rougher runs with fewer k-points, on the structure relaxed from parallel spins. With the full k-points, and relaxed only where that promised a gain, the best other state lies within 0.1 meV per Cu of it. The list leaves out further states, from +15.1 up.", "The Cu ions lie on a symmetry axis and, by a rough count from the net moment, may have their d level partly filled, and no run started from a Jahn–Teller distortion that alternates from ion to ion. So r²SCAN could have missed a gap that needs such a distortion, or an order of the orbitals or charges.", "It is a half-metal, with its gap in the majority spin."]}}